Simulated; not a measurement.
{"formula": "Sr2O(OH)2", "space_group": "P-3m1", "property": "refractive index and optical absorption", "method": {"name": "r²SCAN+rVV10 by independent particles, moved to HSE06's gap, without excitons, local fields, phonons or spin–orbit coupling", "program": "dft", "known_error": "In our tests on 54 crystals with direct gaps over 1.2 eV, it missed the refractive index measured below the gap by 3% on average, while Abbe numbers were about a quarter too high, and absorption near the edge was often only half the measured."}, "notes": ["Local fields would lower the index and the absorption most for light polarised perpendicular to its layers. In our tests on four layered semiconductors, that index less the one within the layers was 0.2 to 0.6 too high, so a large birefringence may be half the real one, and a small one many times too small or of the wrong sign.", "The remaining notes are on the crystal's structure and ground state.", "The gap in r²SCAN+rVV10 is typically 20 to 30% too narrow, by our tests."], "structure": {"cell": {"a": 3.733, "c": 8.255}, "sites": [["Sr", "2d", "1/3", "2/3", 0.1781], ["O", "1a", 0, 0, 0], ["O", "2d", "1/3", "2/3", 0.6714], ["H", "2d", "1/3", "2/3", 0.5549]], "relaxed_in": "r²SCAN+rVV10", "starting_structure": "a calculated one, made by putting other elements into a structure from the Materials Project or the Crystallography Open Database and relaxing it with the learned potential PET-OMat"}, "values": {"refractive_index_at_long_wavelengths": 1.65, "electronic_permittivity": 2.72, "refractive_index_at_589_nm": 1.67, "refractive_index_at_589_nm_by_polarisation": {"across c": 1.68, "along c": 1.66}, "birefringence_at_long_wavelengths": 0.013, "birefringence_at_589_nm": 0.018, "abbe_number": 44, "onset_of_direct_absorption_at_1_per_μm_eV": 5.09, "onset_above_band_gap_eV": 0.02, "onset_of_direct_absorption_at_10_per_μm_eV": 6.16, "direct_absorption_at_589_nm_per_μm": 0, "efficiency_of_an_ideal_solar_cell_0.5_μm_thick_by_direct_absorption_percent": 0.0}, "ground_state": {"method": "r²SCAN+rVV10", "program": "dft", "energy_above_hull_meV_per_atom": 47, "magnetic_order": "none"}, "notes_on_the_results": {"notes": ["Every transition is moved up by 1.09 eV, which makes the least direct gap 5.06 eV, as in HSE06. That is also its band gap.", "The transition across r²SCAN+rVV10's least direct gap, at Γ, is allowed: its Kane energy 2|p|²/m is 2.64 eV, as a mean over polarisations (4.0 across c and 0.00 along c). That is summed over the 2 transitions within about 0.03 eV of the lowest.", "Some polarisation reaches 1 per μm at 5.07 eV, and at 5.59 eV all of them do, a spread of 0.52 eV. By axis, it is first reached at 5.07 eV across c and 5.59 eV along c.", "Up to 12 eV, the mean ε₂, smoothed by 0.1 eV, has peaks of 1.7 at 6.6 eV, 2.4 at 9.7 eV and 2.4 at 11.1 eV.", "The onsets share the error of HSE06's gap. In our tests on crystals other than halides to which it gave 4 to 6 eV, HSE06 missed 14 measured band gaps by 0.4 eV on average, nearly always too narrow, and 28 edges of absorption by as much, either way."]}, "run_times": {"this_property": ["HSE06 single point with band energies (7 atoms, 75 k-points, bands at 6 k-points): 12 s on 16 vCPUs (Intel Xeon Platinum 8259CL).", "r²SCAN+rVV10 single point with independent-particle optics (7 atoms, 243 k-points, 52 bands, k·p interpolation between the k-points): 24 s on 4 vCPUs (Intel Xeon).", "r²SCAN+rVV10 single point with independent-particle optics (7 atoms, 243 k-points, 1 k-point for the optics, 23 empty bands): 12 s on 4 vCPUs (Intel Xeon).", "Together these used 5.6 vCPU-minutes."]}}